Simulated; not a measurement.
{"formula": "SrRh6Se8", "space_group": "R-3", "property": "relaxed structure and formation energy", "method": {"name": "r²SCAN", "program": "dft", "known_error": "On compounds other than oxides and halides in our tests, it missed measured formation enthalpies by 0.06 eV per atom and volumes by 1.6% on average. Its competing phases and elements may have used any of our builds. Put on one zero, their energies agreed within 0.13 meV per atom in nine of ten, but about one magnetic run in fifty ended in another state."}, "notes": ["A learned potential took the relaxation's first steps, and DFT finished it. No distortion of lower symmetry was looked for, except any that an order of spins or orbitals brings, so the crystal may be unstable against one.", "The hull is built from a list of measured and predicted phases of these elements, in the same method. Most of those were relaxed by a learned potential and then loosely by DFT, which in a few left the potential's cell as it was.", "In our tests the cohesive energies of 22 transition metals missed by 0.4 eV per atom on average, and a compound carries its elements' errors in proportion.", "The states at the Fermi level are averaged over about 0.1 eV.", "A label such as Se1 counts that element's sites, in the structure's order.", "The formation energy is relative to fcc Sr (ferromagnetic in r²SCAN, unlike the real metal; the moments lower that metal by about 8 meV per Sr atom), fcc Rh and trigonal Se.", "Our list of phases has no other structure of this formula, so none was compared."], "structure": {"cell": {"a": 9.468, "c": 11.831}, "sites": [["Sr", "3a", 0, 0, 0], ["Rh", "18f", 0.0197, 0.199, 0.3879], ["Se", "6c", 0, 0, 0.2515], ["Se", "18f", 0.0129, 0.388, 0.2467]], "relaxed_in": "r²SCAN", "before_relaxation": {"source": "a calculated one from the Alexandria database", "space_group": "R-3", "cell": {"a": 9.509, "c": 11.922}, "sites": [["Sr", "3a", 0, 0, 0], ["Rh", "18f", 0.0207, 0.1997, 0.3872], ["Se", "6c", 0, 0, 0.2498], ["Se", "18f", 0.0119, 0.3884, 0.2459]]}}, "values": {"formation_energy_eV_per_atom": -0.617, "energy_above_hull_meV_per_atom": 103, "cohesive_energy_eV_per_atom": 4.26, "band_gap_eV": 0.0, "states_at_fermi_level_per_eV_per_atom": 0.45, "unenhanced_sommerfeld_coefficient_mJ_per_K2_per_mol_of_atoms": 1.06, "density_g_per_cm3": 7.25, "volume_Å3_per_atom": 20.41, "magnetic_order": "none", "dimensions_of_bonding": 3, "is_polar": false, "nearest_neighbours_Å": {"Rh–Se": 2.42, "Sr–Se": 2.98}, "neighbours": {"Sr": "8 Se (2 at 2.98 and 6 at 3.22 Å) [SrSe₈ cube]", "Rh": "5 Se at 2.42 to 2.58 Å and 5 Rh (1 at 2.97, 2 at 3.11 and 2 at 3.20 Å)", "Se1": "3 Rh at 2.42 Å and 1 Sr at 2.98 Å", "Se2": "4 Rh at 2.47 to 2.58 Å and 1 Sr at 3.22 Å"}, "lowest_mixture_of_other_formulas": [{"formula": "Rh3Se4", "space_group": "C2/m", "share_of_atoms": 0.817, "formation_energy_eV_per_atom": -0.495, "structure_is_by_analogy": true}, {"formula": "SrSe", "space_group": "Fm-3m", "share_of_atoms": 0.133, "formation_energy_eV_per_atom": -2.376, "structure_is_from": "the Materials Project"}, {"formula": "Rh", "share_of_atoms": 0.05}], "energy_above_that_mixture_meV_per_atom": 103}, "notes_on_the_results": {"notes": ["Through its 8 Se, Sr shares edges with 6 Rh, and corners with 18 Rh. Through its 5 Se, Rh shares edges with 1 Sr and 5 Rh, and corners with 3 Sr and 4 Rh (Rh–Se–Rh 122 to 135°).", "No lower state came from starting with parallel or opposed spins."]}, "run_times": {"relaxation_and_ground_state": ["The learned potential PET-MAD, first guess at the structure, which DFT may not use (15 atoms): 14 s on 4 vCPUs (Intel Xeon).", "r²SCAN single point, 3 runs (15 atoms): from 18 s (128 k-points, light settings) to 24 s (32 k-points, spin-polarised) on 4 vCPUs (Intel Xeon), summing to 64 s.", "r²SCAN single point, 9 runs: from 5 s (15 atoms, 108 k-points, spin-polarised, light settings) to 32 s (30 atoms, 4×4×4 k-mesh, spin-polarised, light settings) on 16 vCPUs, summing to 3.0 min.", "r²SCAN relaxation (15 atoms, 128 k-points, 6 steps): 17 s on 16 vCPUs (Intel Xeon).", "r²SCAN single point with band energies (15 atoms, 175 k-points, bands at 136 k-points): 28 s on 16 vCPUs (Intel Xeon).", "Together these used 66 vCPU-minutes."]}}